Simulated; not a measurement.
{"formula": "Ba2UO5", "space_group": "C2/c", "property": "electric field gradients and quadrupole couplings", "method": {"name": "r²SCAN", "program": "dft", "known_error": "In our tests on 74 crystals, 83 quadrupole couplings of various elements lay typically 10% from the measured ones, and within 25% four times in five, though small ones can be far off."}, "notes": ["The gradients are for atoms at rest. Vzz is the tensor's principal value of largest size. A coupling is the size of eQVzz/h, for the isotope's tabulated quadrupole moment Q (Stone, IAEA, INDC(NDS)-0833, 2021). A site's number counts its element's sites in the structure's order. The gradients are calculated with harder PAW data than usual, which can change the gradients at elements other than U by about a tenth.", "Spin–orbit coupling is left out, which can move the gradients at and beside U. In our tests it moved some heavy elements' by next to nothing, and Bi's in Bi₂Se₃ by over half.", "The remaining notes are on the crystal's structure and ground state.", "Where empty 5f levels set the gap, that in r²SCAN can be far narrower than a hybrid functional's, and we haven't tested it against measurement.", "With spin–orbit coupling a gap in r²SCAN is usually too narrow, so it needn't be nearer the real one than the gap without."], "caution": "Some of these results are doubtful; see the notes after them.", "values": {"sites": {"Ba": {"Vzz_1e21_V_per_m2": 12.0, "asymmetry": 0.19, "isotope": "137Ba", "quadrupole_coupling_size_MHz": 68.6, "highest_NQR_line_MHz": 34.5}, "U": {"Vzz_1e21_V_per_m2": 39.9, "asymmetry": 0.41, "Vzz_axis": "at 52° to its shortest bond (to O)"}, "O1": {"Vzz_1e21_V_per_m2": -1.54, "asymmetry": 0.49, "isotope": "17O", "quadrupole_coupling_size_MHz": 0.952, "highest_NQR_line_MHz": 0.274}, "O2": {"Vzz_1e21_V_per_m2": 1.17, "asymmetry": 0.93, "isotope": "17O", "quadrupole_coupling_size_MHz": 0.722, "highest_NQR_line_MHz": 0.193}, "O3": {"Vzz_1e21_V_per_m2": -1.47, "asymmetry": 0.81, "isotope": "17O", "quadrupole_coupling_size_MHz": 0.907, "highest_NQR_line_MHz": 0.248}}}, "structure": {"cell": {"a": 12.265, "b": 5.998, "c": 8.452, "beta": 109.87}, "sites": [["Ba", "8f", 0.1676, 0.4662, 0.3322], ["U", "4a", 0, 0, 0], ["O", "4e", 0, 0.1138, 0.25], ["O", "8f", 0.1283, 0.2212, 0.0338], ["O", "8f", 0.1298, 0.2352, 0.5932]], "relaxed_in": "r²SCAN", "starting_structure": "a calculated one from the Alexandria database"}, "ground_state": {"method": "r²SCAN", "program": "dft", "energy_above_hull_meV_per_atom": 0, "magnetic_order": "none"}, "notes_on_the_results": {"notes": ["Where the asymmetry is near 1, Vzz's sign and axis say little."]}, "run_times": {"this_property": ["r²SCAN single point with electric field gradients (16 atoms, 162 k-points, 800 eV cutoff): 28 s on 16 vCPUs (AMD EPYC)."]}}